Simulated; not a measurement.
{"formula": "C22H34Al2N2", "space_group": "P-1", "property": "orbital make-up of the electronic states", "method": {"name": "r²SCAN+rVV10, with Löwdin's projections of the states", "program": "our DFT code", "known_error": "In our tests on 61 crystals, our DFT code and VASP agreed within 0.05 eV on a centre and 1 point on a share nine times in ten, but another choice of orbitals often changes a share by 10 to 60% of itself, and typically moves a centre by 0.1 eV, or by 0.3 for an early metal's d and 0.7 for a metal's p."}, "notes": ["Our DFT code projects the states on free atoms' orbitals, made orthogonal by Löwdin's method, and our own script averages over energy, so counts and shares are approximate.", "A shell's centre is the mean energy of the middle 80% of its filled states, over all its element's atoms, and its marks are the means around their 10% and 90% points. Its count includes its share of the bonds, so a formally empty shell has one too.", "Energies are from the valence-band top, and states are counted down to −12 eV. A shell may have gaps between its marks, so its centre is a mean and needn't be a level. Weight in a distant band can pull a mark far out, and the centre too.", "The shares of the highest filled and the lowest empty state are means over any states that are degenerate with them. Those within 0.3 eV can differ, since a flatter band nearby can outweigh that state.", "The rest of the states lies in shells that aren't named, such as most elements' outer s, or in no orbital, as between the atoms.", "The remaining notes are on the crystal's structure and ground state.", "In a crystal of molecules, the gap in r²SCAN+rVV10 was typically 35 to 45% narrower than by G₀W₀ in our tests."], "caution": "Some of these results are doubtful; see the notes after them.", "values": {"filled_shells": {"N 2p": {"electrons_per_atom": 3.5, "centre_eV": -4.65, "lower_mark_eV": -8.5, "upper_mark_eV": -1.4}, "H 1s": {"electrons_per_atom": 0.8, "centre_eV": -5.55, "lower_mark_eV": -11.1, "upper_mark_eV": -2.7}, "Al 3p": {"electrons_per_atom": 1.3, "centre_eV": -3.05, "lower_mark_eV": -11.0, "upper_mark_eV": -0.1}, "C 2p": {"electrons_per_atom": 3.1, "centre_eV": -3.98, "lower_mark_eV": -8.5, "upper_mark_eV": -0.6}}, "shares_within_0.3_eV_of_the_valence_band_top_percent": {"C 2p": 72, "Al 3p": 15, "H 1s": 7, "N 2p": 1, "the rest": 6}, "shares_within_0.3_eV_of_the_conduction_band_bottom_percent": {"C 2p": 72, "N 2p": 22, "H 1s": 1, "Al 3p": 1, "the rest": 4}, "shares_of_the_highest_filled_state_percent": {"C 2p": 73, "Al 3p": 15, "H 1s": 6, "N 2p": 1, "the rest": 5}, "shares_of_the_lowest_empty_state_percent": {"C 2p": 72, "N 2p": 22, "H 1s": 1, "the rest": 4}}, "structure": {"cell": {"a": 6.549, "b": 7.724, "c": 11.044, "alpha": 100.67, "beta": 92.29, "gamma": 89.64}, "sites": [["N", "2i", 0.1636, 0.0771, 0.1413], ["H", "2i", -0.0038, 0.4854, 0.1634], ["H", "2i", 0.0602, 0.8293, 0.0445], ["H", "2i", 0.0853, 0.8821, 0.2335], ["H", "2i", 0.2171, 0.5973, 0.2336], ["H", "2i", 0.1284, 0.3721, 0.329], ["H", "2i", 0.2139, 0.5201, 0.5429], ["H", "2i", 0.2162, 0.9486, 0.9613], ["H", "2i", 0.1662, 0.5764, 0.0735], ["H", "2i", 0.2323, 0.8693, 0.4332], ["H", "2i", 0.2471, 0.2217, 0.875], ["H", "2i", 0.3167, 0.3438, 0.7009], ["H", "2i", 0.3223, 1.0183, 0.6466], ["H", "2i", 0.2967, 0.6462, 0.8106], ["H", "2i", 0.366, 0.8542, 0.7833], ["H", "2i", 0.4782, 0.117, 0.9061], ["H", "2i", 0.4404, 0.6633, 0.6816], ["H", "2i", 0.4706, 0.3458, 0.9144], ["Al", "2i", 0.3291, 0.29, 0.1142], ["C", "2i", 0.0948, 0.9604, 0.0269], ["C", "2i", 0.1402, 0.0174, 0.2414], ["C", "2i", 0.1586, 0.5069, 0.1511], ["C", "2i", 0.1752, 0.2953, 0.3979], ["C", "2i", 0.1839, 0.1113, 0.3658], ["C", "2i", 0.2218, 0.3779, 0.518], ["C", "2i", 0.2316, 1.0121, 0.4572], ["C", "2i", 0.2778, 0.2787, 0.6073], ["C", "2i", 0.2811, 0.0957, 0.5769], ["C", "2i", 0.385, 0.2342, 0.9356], ["C", "2i", 0.4209, 0.719, 0.7788]], "relaxed_in": "r²SCAN+rVV10", "starting_structure": "a measured one from the Crystallography Open Database"}, "ground_state": {"method": "r²SCAN+rVV10", "program": "our DFT code", "energy_above_hull_meV_per_atom": 208, "magnetic_order": "none"}, "notes_on_the_results": {"notes": ["What a shell has below the lowest energy that is counted, as in the 2s bands of N, O and F, is left out, so its count can be short. That limit may run through a band here, so the marks and centres of H 1s and Al 3p may depend on it.", "The remaining notes are on the crystal's structure and ground state.", "Its volume ends 6% smaller than in the measured structure from which it began. The calculation leaves out thermal and zero-point expansion."]}, "run_times": {"this_property": ["Our DFT code, r²SCAN+rVV10 single point with density of states (60 atoms, 48 k-points, 360-point k-mesh for the density of states): 2.2 min on 16 vCPUs (AMD EPYC)."]}}